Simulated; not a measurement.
{"formula": "Ba5Ru2O10", "space_group": "C222_1", "property": "lattice thermal conductivity", "of": {"temperature_K": 300}, "method": {"name": "the phonons' Boltzmann equation with three-phonon, four-phonon and isotope scattering but none by spins, and wave-like tunnelling between branches, on forces from r²SCAN", "program": "The DFT code, phono3py 4.13 and FourPhonon 1.3, with our own scripts for the force constants", "known_error": "In our test of r²SCAN near 300 K on 7 crystals with such strongly damped phonons, it was typically a factor of 1.4 from the measured value, and mostly too low. None of those was a metal or a magnet, or held hydrogen."}, "notes": ["The crystal is taken as perfectly ordered, and any mixing of its elements on one kind of site, as in a solid solution, would usually lower the conductivity, and greatly if their masses differ widely.", "The conductivity is a mean over directions, for the perfect lattice as it is at 0 K, whether or not that survives to this temperature.", "The force constants were fitted to the forces in 36 randomly displaced supercells, with Born charges found by perturbation theory with PBEsol+U, on the crystal as relaxed in that, with a U of 3.5 eV on Ru.", "The strongest bonds set the cubic forces' share, which says little of a loosely held atom.", "The carriers' medians are weighted by the heat that each mode carries, and that of the free path needn't be the product of the other two. These medians follow whichever modes still carry the heat, so more scattering can raise them.", "Branches are counted from the lowest at each wavevector.", "The phonons' mesh has 126 wavevectors, and a listed mode's share of the heat is that of all its equivalent wavevectors together. The modes nearest Γ also stand for the longer waves that the mesh misses, so their shares, and those of the lowest frequencies, depend on the mesh.", "Tunnelling between branches is in the conductivity, and is left out of the shares of the heat and of the medians.", "An element's sites are numbered in the order in which the structure lists them.", "The heat capacity and the diffusivity too are the vibrations' alone.", "Wavevectors q are in the reciprocal axes of the conventional cell. After ≡ comes the shortest equivalent one.", "The remaining notes are on the crystal's structure and ground state.", "r²SCAN can choose the wrong magnetic order, or give one to a crystal that really has none."], "caution": "Some of these results are doubtful; see the notes after them.", "structure": {"cell": {"a": 5.976, "b": 10.368, "c": 17.887}, "sites": [["Ba", "4b", 0, 0.1651, 0.25], ["Ba", "8c", 0.0038, 0.4985, 0.1346], ["Ba", "8c", 0.0288, 0.1625, 0.4851], ["Ru", "8c", 0.0028, 0.168, 0.8262], ["O", "4a", 0.6194, 0, 0], ["O", "4b", 0, 0.6843, 0.25], ["O", "8c", 0.0171, 0.0131, 0.8817], ["O", "8c", 0.2216, 0.095, 0.748], ["O", "8c", 0.2242, 0.2465, 0.6156], ["O", "8c", 0.2386, 0.2429, 0.8817]], "relaxed_in": "r²SCAN", "starting_structure": "a guess, made by putting other elements into another crystal's structure, and relaxing or resizing it with learned potentials"}, "values": {"conductivity_W_per_m_K": 1.1, "conductivity_by_axis_W_per_m_K": null, "isotopically_pure_conductivity_W_per_m_K": 1.1, "conductivity_in_100_nm_grains_W_per_m_K": 0.97, "frequency_below_which_heat_is_carried_in_100_nm_grains_cm-1": {"50%": 44, "90%": 437}, "percent_of_heat_by_the_lowest_three_branches_in_100_nm_grains": 43, "lattice_thermal_diffusivity_mm2_per_s": 0.51, "isochoric_heat_capacity_MJ_per_m3_K": 2.13, "heat_carriers": {"median_free_path_nm": 12, "median_speed_km_per_s": 2.1, "median_lifetime_ps": 5.3, "percent_of_heat_capacity_that_carries_half_the_heat": 0.59}, "frequency_below_which_heat_is_carried_cm-1": {"50%": 39, "90%": 389}, "percent_of_heat_by_frequency_cm-1": {"0 to 100": 76, "100 to 200": 8, "200 to 300": 2, "300 to 400": 5, "400 to 500": 2, "500 to 600": 2, "600 to 700": 5, "over 700": 1}, "percent_of_heat_by_branch": {"1": 20, "2": 16, "3": 11, "4": 4, "5": 18, "6": 1, "7 to 102": 30}, "modes_that_carry_the_most_heat": [{"branch": 5, "at": "q = (0, 0, 1/3)", "equivalent_wavevectors": 2, "frequency_cm-1": 35, "speed_km_per_s": 4.9, "lifetime_ps": 16, "percent_of_heat": 7.9}, {"branch": 3, "at": "q = (1/7, 0, 0)", "equivalent_wavevectors": 2, "frequency_cm-1": 34, "speed_km_per_s": 4.1, "lifetime_ps": 11, "percent_of_heat": 5.0}, {"branch": 5, "at": "q = (1/7, 0, 1/3)", "equivalent_wavevectors": 4, "frequency_cm-1": 47, "speed_km_per_s": 4.2, "lifetime_ps": 6.0, "percent_of_heat": 4.8}, {"branch": 2, "at": "q = (1/7, 0, 1/3)", "equivalent_wavevectors": 4, "frequency_cm-1": 27, "speed_km_per_s": 2.5, "lifetime_ps": 12, "percent_of_heat": 3.4}, {"branch": 1, "at": "q = (1/7, 0, 1/3)", "equivalent_wavevectors": 4, "frequency_cm-1": 23, "speed_km_per_s": 2.2, "lifetime_ps": 12, "percent_of_heat": 2.7}, {"branch": 1, "at": "q = (1/7, 0, 0)", "equivalent_wavevectors": 2, "frequency_cm-1": 17, "speed_km_per_s": 2.2, "lifetime_ps": 19, "percent_of_heat": 2.6}, {"branch": 2, "at": "q = (0, 0, 1/3)", "equivalent_wavevectors": 2, "frequency_cm-1": 16, "speed_km_per_s": 2.5, "lifetime_ps": 21, "percent_of_heat": 2.5}, {"branch": 1, "at": "q = (1/7, 1/3, 1/3)", "equivalent_wavevectors": 8, "frequency_cm-1": 32, "speed_km_per_s": 1.9, "lifetime_ps": 6.9, "percent_of_heat": 2.5}], "heat_capacity_weighted_anharmonic_linewidth_percent_of_frequency": 4.9, "cubic_forces_at_classical_thermal_displacements_percent_of_harmonic": 18, "four_phonon_percent_of_heat_carrying_phonons_scattering": 10, "tunnelling_percent_of_conductivity": 31}, "ground_state": {"method": "r²SCAN", "program": "dft", "energy_above_hull_meV_per_atom": 0, "magnetic_order": "antiferromagnetic"}, "notes_on_the_results": {"notes": ["The values by direction aren't settled, since the mesh of phonons is too coarse for them.", "The forces are those of the antiferromagnetic state that was calculated, at 0 K. Its spins then have less symmetry than the crystal, so the fit averages the force constants over their domains, and misses the harmonic forces by 0.3%. Heat that the spins carry is left out, and so is their scattering of phonons. That scattering would lower the lattice's part, above all where the spins are disordered. In our test at 300 K, MnF₂, MnO and MnTe, and NiO and Fe₂O₃ with a U, came out at 0.7 to 1.4 times their measured conductivities, but Cr₂O₃ at 3.4 times.", "The conductivity would be 8% higher without four-phonon scattering, and unchanged in the relaxation-time approximation.", "Our own correction for the longest sound waves, which phono3py's mesh samples poorly, gives 12% of the conductivity.", "The grains' walls are taken to scatter every phonon. The conductivity in grains includes 0.34 W/(m K) of tunnelling, which was calculated again with the walls' scattering added to the modes' widths.", "Tunnelling isn't calculated again for the mean values without four-phonon scattering and with one isotope of each element, but is held at 0.33 W/(m K).", "By the fitted force constants, the lowest optical mode at Γ is 41 cm⁻¹, with 64% of its kinetic energy on Ba (38% on Ba3 and 18% on Ba2), 21% on O and 14% on Ru; and the lowest mode of the waves that double the cell, at the zone-boundary point q = (1, 0, 0) ≡ (0, 1, 0), is 11 cm⁻¹, with 55% of its kinetic energy on Ba (47% on Ba3), 34% on O (22% on O1) and 11% on Ru. Under 40 cm⁻¹ the fit can be off by tens of cm⁻¹, and can hide a weak instability. A mode can be low because its atoms are heavy, so these shares needn't show which atom is held most loosely.", "At 300 K its phonons are strongly damped. Heat then also shifts their frequencies, which is left out, and can change the value by a third or more.", "In its harmonic spectrum, by frozen waves, a mode at Γ or on the zone's boundary is too soft, beside the calculation's noise, to be sure of its frequency or that it's real.", "The remaining notes are on the crystal's structure and ground state.", "The crystal's relaxation began in space group Cmc2_1 with 34 atoms in the primitive cell, and didn't keep that symmetry.", "Without a U, the gap in r²SCAN of a compound with moments on an open d shell can be several times too narrow.", "The ground state leaves out spin–orbit coupling, which is strong on Ru, and can change or remove the moments, and with them the order and any gap."]}, "run_times": {"this_property": ["Drawing of randomly displaced supercells: 8 s on 4 vCPUs (AMD EPYC).", "r²SCAN single point, 38 runs (spin-polarised): from 67 s (204 atoms, 2 k-points) to 4.8 min (204 atoms, 2×2×2 k-mesh) on 16 vCPUs, summing to 1.7 h.", "r²SCAN single point, 2 runs (340 atoms, 2×2×2 k-mesh, spin-polarised): 9.5 to 11 min each on 32 vCPUs (Intel Xeon).", "PBEsol+U single point, 2 runs (68 atoms, spin-polarised): 34 s (12 k-points) and 1.9 min (48 k-points) on 16 vCPUs (AMD EPYC).", "PBEsol+U relaxation (68 atoms, 12 k-points, spin-polarised, 6 steps): 75 s on 16 vCPUs (AMD EPYC).", "PBEsol+U single point with band energies, 2 runs (68 atoms, 48 k-points, spin-polarised): 3.7 min (bands at 37 k-points) and 4.0 min (bands at 33 k-points) on 16 vCPUs (AMD EPYC).", "PBEsol+U DFPT permittivity and Born charges with their ground state (68 atoms, 24 k-points, further k-points of its own for the field's response, spin-polarised): 9.9 min on 16 vCPUs (AMD EPYC).", "phono3py and FourPhonon, phonon Boltzmann transport with three-phonon scattering and randomly sampled four-phonon processes, after a fit of force constants to given forces (34 atoms, 126 three-phonon q-points): 13 min on 16 vCPUs (AMD EPYC).", "Together these used 47 vCPU-hours."]}}